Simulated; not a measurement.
{"formula": "Hf5Co4Zn", "space_group": "P4/mmm", "property": "altermagnetism and spin splitting", "method": {"name": "r²SCAN", "program": "dft", "known_error": "Its classing of a given order agreed with a second analysis for all 137 antiferromagnets in our tests, so it is as sure as the calculated order and structure."}, "notes": ["The values leave out spin–orbit coupling.", "The remaining notes are on the crystal's structure and ground state.", "r²SCAN puts the magnetic metals Cr, Fe and Co too low in energy beside many of their compounds, so one that has been made can seem unstable, most of all where that element is among its competing phases.", "r²SCAN can give a metal moments that are too large, or that the real one lacks, and can choose the wrong order."], "caution": "The crystal's structure or ground state is in some doubt; see the notes after the results.", "values": {"is_altermagnet": false, "largest_spin_moment_within_a_sphere_μB": 1.49}, "structure": {"cell": {"a": 3.18, "c": 16.109}, "sites": [["Hf", "1a", 0, 0, 0], ["Hf", "2g", 0, 0, 0.1962], ["Hf", "2g", 0, 0, 0.3925], ["Co", "2h", 0.5, 0.5, 0.098], ["Co", "2h", 0.5, 0.5, 0.2957], ["Zn", "1d", 0.5, 0.5, 0.5]], "relaxed_in": "r²SCAN", "starting_structure": "a calculated one from the Alexandria database"}, "ground_state": {"method": "r²SCAN", "program": "dft", "energy_above_hull_meV_per_atom": 10, "magnetic_order": "antiferromagnetic", "kind_of_order_is_decided_in_this_method": false}, "notes_on_the_results": {"notes": ["In the calculated order, spins are parallel out to 6.36 Å, and opposed in all of the Co2–Co2 pairs at 6.58 Å and in none of the Co1–Co2 pairs at 7.09 Å. An element's sites are numbered as they come in the structure. The real crystal's pattern can be another.", "It isn't an altermagnet, since a translation takes one spin's atoms to the other's, which makes the two spins' bands the same at every k-point. None of the orders that were searched is one.", "The remaining notes are on the crystal's structure and ground state.", "The magnetic order is undecided, since the lowest states are too close to rank with confidence."]}}